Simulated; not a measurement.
{"formula": "TiS3", "space_group": "P2_1/m", "property": "relaxed structure and formation energy", "method": {"name": "r²SCAN+rVV10", "program": "dft", "known_error": "On layered crystals in our tests, it missed measured formation enthalpies by 0.08 eV per atom and volumes by 1.9% on average. Its competing phases and elements may have used one too. Put on one zero, their energies agreed within 0.13 meV per atom in nine of ten, but about one magnetic run in fifty ended in another state."}, "notes": ["A learned potential took the relaxation's first steps, and DFT finished it. No distortion of lower symmetry was looked for, except any that an order of spins or orbitals brings, so the crystal may be unstable against one.", "The hull is built from a list of measured and predicted phases of these elements, in the same method. Most of those were relaxed by a learned potential and then loosely by DFT, which in a few left the potential's cell as it was.", "In our tests the cohesive energies of 22 transition metals missed by 0.4 eV per atom on average, and a compound carries its elements' errors in proportion.", "A label such as S1 counts that element's sites, in the structure's order.", "The formation energy is relative to ω-Ti (lower in r²SCAN+rVV10 than its usual form) and orthorhombic S₈."], "caution": "Some of these results are doubtful; see the notes after them.", "values": {"formation_energy_eV_per_atom": -1.161, "energy_above_hull_meV_per_atom": 0, "cohesive_energy_eV_per_atom": 4.7, "band_gap_eV": 0.48, "gap_is_direct": false, "least_direct_gap_eV": 0.51, "density_g_per_cm3": 3.22, "volume_Å3_per_atom": 18.58, "magnetic_order": "none", "dimensions_of_bonding": 2, "is_polar": false, "nearest_neighbours_Å": {"S–S": 2.04, "Ti–S": 2.46}, "neighbours": {"Ti": "8 S at 2.46 to 2.66 Å", "S1": "1 S at 2.04 Å and 2 Ti at 2.48 Å", "S2": "1 S at 2.04 Å and 2 Ti at 2.49 Å", "S3": "4 Ti (2 at 2.46, 1 at 2.65 and 1 at 2.66 Å)"}, "shortest_distances_of_other_pairs_Å": {"Ti–Ti": 3.4}, "lowest_mixture_of_other_formulas": [{"formula": "TiS2", "space_group": "P-3m1", "share_of_atoms": 0.75, "formation_energy_eV_per_atom": -1.515, "structure_is_from": "the Materials Project"}, {"formula": "S", "share_of_atoms": 0.25}], "energy_above_that_mixture_meV_per_atom": -25}, "measured": ["Measured at 293 K: a = 4.948 Å, b = 3.379 Å, c = 8.748 Å and β = 97.62° (Lipatov et al., Nanoscale, 2015; COD 1520546). The relaxed volume is 2.5% larger. In the measured cell, the relaxed fractional coordinates put every atom within 0.06 Å of its measured place. One S atom's nearest S in the measured crystal lies at 2.12 Å, and in the relaxed one those two lie 2.04 Å apart. Either the calculation or the measurement may be at fault, since published coordinates are often much less sure than the cell.", "The measured band gap is 1.2 ± 0.08 eV, at room temperature, by scanning tunnelling spectroscopy, on exfoliated ribbons, taken here to be of the form with space group P2_1/m (Molina-Mendoza et al., arXiv:1509.05577, 2015).", "Another published value of the band gap is about 1 eV, at an unstated temperature, on whiskers, taken here to be of the form with space group P2_1/m (quoted by Lipatov et al., 2015).", "The measured optical gap is 1.07 eV, at an unstated temperature, from the photocurrent's spectrum, on interconnected ribbons, taken here to be of the form with space group P2_1/m (Molina-Mendoza et al., arXiv:1509.05577, 2015).", "The measured hole mass is 0.37 ± 0.1 mₑ, along a, across the chains, by angle-resolved photoemission, on nanowhiskers (quoted by Yi et al., 2020). In this crystal's measurements, a, b and c should be those of about 4.95, 3.38 and 8.75 Å. They haven't been renamed to suit the calculated cell, which may name its axes otherwise, as may the papers.", "The measured hole mass is 0.95 mₑ, along b, along the chains, by angle-resolved photoemission, on nanowhiskers (quoted by Yi et al., 2020). In this crystal's measurements, a, b and c should be those of about 4.95, 3.38 and 8.75 Å. They haven't been renamed to suit the calculated cell, which may name its axes otherwise, as may the papers.", "The measured highest Raman-active phonon that isn't an LO mode is 556 cm⁻¹, at room temperature, by Raman spectroscopy, on whiskers (Wu et al., Nature Communications, 2016).", "A measured gap includes the effects of vibrations and of spin–orbit coupling, which usually narrow it, and an optical one is lower again by the exciton's binding. Where the gap is indirect, a value that isn't said to be direct or indirect may be the lowest direct gap.", "Measured: band gap 1.3 eV.", "Measured: band gap 0.9 eV (77 K, photocurrent spectroscopy).", "Measured: density 3.22 g/cm³ (pycnometry).", "Measured: density 3.25 g/cm³ (x-ray).", "Measured: volume 18.12 Å³/atom (293 K, diffraction)."], "structure": {"cell": {"a": 4.996, "b": 3.403, "c": 8.818, "beta": 97.44}, "sites": [["Ti", "2e", 0.2155, 0.25, 0.3476], ["S", "2e", 0.0293, 0.25, 0.822], ["S", "2e", 0.6227, 0.25, 0.8254], ["S", "2e", 0.7381, 0.25, 0.4498]], "relaxed_in": "r²SCAN+rVV10", "before_relaxation": {"source": "a measured one from the Crystallography Open Database", "space_group": "P2_1/m", "cell": {"a": 4.948, "b": 3.379, "c": 8.748, "beta": 97.62}, "sites": [["Ti", "2e", 0.2128, 0.25, 0.349], ["S", "2e", 0.0386, 0.25, 0.8236], ["S", "2e", 0.6117, 0.25, 0.827], ["S", "2e", 0.7399, 0.25, 0.4486]]}}, "notes_on_the_results": {"notes": ["With a gap as narrow as this crystal's, r²SCAN+rVV10 can put the wrong valley lowest, as it does in Ge.", "Through its 8 S, Ti shares faces with 2 Ti, edges with 4 Ti, and corners with 2 Ti.", "The strongest bonds, judged by their lengths, form layers, and the shortest contact between those is S–S at 3.62 Å.", "Learned potentials relaxed some other structures of this formula and put them higher, and DFT didn't calculate them, so one may still be lower.", "No lower state came from starting with parallel or opposed spins.", "The band gap is indirect, from Γ to the zone-boundary point k = (0, 0, 0.5). The least direct gap lies at the zone-boundary point k = (0, 0, 0.5). Here k is in the reciprocal axes of the conventional cell.", "In r²SCAN+rVV10, a gap as narrow as this crystal's is often half the real one, or less."]}, "run_times": {"relaxation_and_ground_state": ["r²SCAN+rVV10 single point, 4 runs (8 atoms): from 7 s (80 k-points, light settings) to 20 s (288 k-points) on 4 vCPUs, summing to 50 s.", "r²SCAN+rVV10 relaxation (8 atoms, 126 k-points, 8 steps): 19 s on 4 vCPUs (Intel Xeon 6975P-C).", "r²SCAN+rVV10 relaxation (8 atoms, 288 k-points, 4 steps): 6 s on 16 vCPUs (AMD EPYC).", "r²SCAN+rVV10 single point with band energies, 3 runs (8 atoms, 150 k-points): from 6 s (bands at 22 k-points) to 16 s (bands at 244 k-points) on 4 vCPUs, summing to 33 s.", "Together these used 8.4 vCPU-minutes."]}}